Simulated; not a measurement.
{"formula": "CaYO2(O2)", "space_group": "Cm", "property": "phonon spectrum", "method": {"name": "harmonic phonons by finite displacements in r²SCAN", "program": "Our DFT code for the forces and phonopy 4.13 for the dynamical matrices, with our own scripts for the force constants, their interpolation and the sums", "known_error": "In our tests of r²SCAN, 11 of 136 crystals with a measured structure had an imaginary mode, and in 7 crystals whose lowest mode was at 20i to 73i cm⁻¹, VASP's lay within 9 cm⁻¹ of it. Those tests had phonopy's usual interpolation, and not this one, which hasn't been tested against measurement. It's least sure for the softest sound waves, which it can make too stiff or too soft, above all in layers, chains or molecules."}, "notes": ["The force constants are from frozen waves at 6 distinct wavevectors, on a superlattice that is at least 7 Å across.", "The zone's boundary is listed only where a wave doubles the cell.", "A negative frequency is an imaginary one.", "Wavevectors q are in the reciprocal axes of the conventional cell.", "The remaining notes are on the crystal's structure and ground state.", "Where the moments lie on non-metals, the gap in r²SCAN can be far narrower than a hybrid functional's.", "r²SCAN can choose the wrong magnetic order, or give one to a crystal that really has none."], "caution": "Some of these results are doubtful; see the notes after them.", "structure": {"cell": {"a": 6.779, "b": 3.711, "c": 6.678, "beta": 96.44}, "sites": [["Ca", "2a", 0, 0, 0], ["Y", "2a", 0.3694, 0, 0.4048], ["O", "2a", 0.0413, 0, 0.3717], ["O", "2a", 0.3343, 0, 0.0804], ["O", "2a", 0.598, 0, 0.7319], ["O", "2a", 0.7768, 0, 0.6678]], "relaxed_in": "r²SCAN", "starting_structure": "a calculated one from the Alexandria database"}, "values": {"has_imaginary_modes": true, "most_imaginary_frequency_cm-1": -33, "most_imaginary_at": "q = (1, 0, 0)", "highest_frequency_cm-1": 1199, "optical_frequencies_at_gamma_cm-1": [129, 134, 152, 152, 162, 234, 252, 292, 374, 390, 407, 448, 469, 501, 1198], "frequencies_at_zone_boundary_cm-1": {"q = (1, 0, 0)": [-33, 135, 148, 174, 181, 184, 188, 231, 262, 289, 302, 325, 363, 420, 423, 473, 574, 1153], "q = (0, 0, 1/2)": [54, 61, 105, 113, 129, 133, 155, 170, 205, 288, 319, 387, 389, 408, 449, 469, 581, 1199], "q = (1/2, 1/2, 0)": [79, 119, 143, 151, 174, 180, 199, 237, 271, 292, 295, 304, 377, 414, 442, 464, 560, 1168], "q = (1, 0, 1/2)": [89, 112, 119, 168, 176, 187, 187, 221, 281, 296, 307, 313, 363, 420, 423, 473, 574, 1154], "q = (1/2, 1/2, 1/2)": [96, 113, 133, 137, 171, 183, 200, 233, 273, 286, 292, 320, 378, 417, 442, 464, 561, 1168]}, "dispersion_cm-1": {"(ζ, 0, 0)": {"ζ = 0": [0, 0, 0, 129, 134, 152, 152, 162, 234, 252, 292, 374, 390, 407, 448, 469, 501, 1198], "ζ = 1/4*": [-6, 43, 89, 119, 146, 158, 164, 191, 229, 260, 292, 362, 387, 420, 445, 463, 513, 1192], "ζ = 1/2*": [-24, 85, 126, 158, 160, 174, 179, 216, 242, 271, 297, 339, 379, 436, 444, 448, 538, 1176], "ζ = 3/4*": [-32, 120, 141, 171, 180, 185, 186, 224, 258, 286, 307, 320, 368, 426, 429, 465, 563, 1160], "ζ = 1": [-33, 135, 148, 174, 181, 184, 188, 231, 262, 289, 302, 325, 363, 420, 423, 473, 574, 1153]}, "(0, ζ, 0)": {"ζ = 0": [0, 0, 0, 129, 134, 152, 152, 162, 234, 252, 292, 374, 390, 407, 448, 469, 501, 1198], "ζ = 1/4*": [37, 71, 117, 126, 150, 184, 186, 217, 241, 246, 294, 344, 401, 423, 442, 464, 517, 1188], "ζ = 1/2*": [95, 123, 140, 143, 178, 208, 228, 231, 249, 270, 301, 306, 399, 406, 443, 480, 532, 1168], "ζ = 3/4*": [104, 135, 150, 164, 182, 192, 227, 244, 252, 273, 292, 313, 387, 405, 447, 476, 543, 1156], "ζ = 1": [-33, 135, 148, 174, 181, 184, 188, 231, 262, 289, 302, 325, 363, 420, 423, 473, 574, 1153]}, "(0, 0, ζ)": {"ζ = 0": [0, 0, 0, 129, 134, 152, 152, 162, 234, 252, 292, 374, 390, 407, 448, 469, 501, 1198], "ζ = 1/8*": [18, 20, 36, 127, 133, 149, 153, 165, 231, 263, 292, 375, 390, 407, 448, 469, 514, 1198], "ζ = 1/4*": [35, 39, 69, 122, 133, 141, 154, 169, 220, 285, 295, 378, 390, 408, 449, 469, 543, 1199], "ζ = 3/8*": [48, 54, 95, 116, 133, 133, 155, 170, 209, 288, 311, 384, 389, 408, 449, 469, 571, 1199], "ζ = 1/2": [54, 61, 105, 113, 129, 133, 155, 170, 205, 288, 319, 387, 389, 408, 449, 469, 581, 1199]}}, "density_of_states": {"bin_width_cm-1": 100, "percent_of_modes": [7, 29, 23, 12, 17, 6, 0, 0, 0, 0, 0, 6], "percent_imaginary": 0.1}, "mean_frequency_cm-1": null, "zero_point_energy_meV_per_atom": null, "vibrational_entropy_J_per_K_mol_atoms": null, "isochoric_heat_capacity_J_per_K_mol_atoms": null}, "ground_state": {"method": "r²SCAN", "program": "our DFT code", "energy_above_hull_meV_per_atom": 104, "magnetic_order": "antiferromagnetic"}, "notes_on_the_results": {"notes": ["For the interpolation, each force constant is shared among its pair's periodic images, with weights that fall as the seventh power of their distance, and the shares are then adjusted to meet Born and Huang's conditions of rotational invariance and zero stress. That leaves the modes at the superlattice's own wavevectors as they were calculated.", "No Born charges could be had, so the LO–TO splitting is left out near Γ, and the top of each band of modes may be too low. So may the highest frequency, and any gap between the bands may be too wide or not be real.", "There are imaginary modes at 1 of the 6 wavevectors that were calculated. The lowest calculated mode is 33i cm⁻¹ at the zone-boundary point q = (1, 0, 0). It has 39% of its kinetic energy on O, 37% on Y and 24% on Ca, and moves the atoms mostly along b. O moves furthest. So the crystal would distort at 0 K, unless zero-point motion prevents it. Heat can make such a structure stable, which harmonic phonons can't show.", "The sums over the modes don't count as values, since they need every mode to be real. With every imaginary mode taken as a real one of the same size, the sums over the zone give a mean frequency of 323 cm⁻¹, a zero-point energy of 60.0 meV per atom, and at 298 K an entropy of 22.5 and a heat capacity of 20.2 J/(K·mol of atoms). The lowest gap in the spectrum runs from 491 to 501 cm⁻¹.", "The forces are those of its calculated antiferromagnetic order at 0 K.", "The dispersion's lines are in the reciprocal axes of the conventional cell, and run from Γ up to the wave that doubles the primitive cell. A point with * is interpolated, which is least sure for the lowest branches, and can make a real mode imaginary, or an imaginary one real. On a superlattice under 10 Å across, a low mode with * can be off by half or more, as one was in our test of HfVGe. Without the LO–TO splitting, its longitudinal modes may be too low at ζ = 0, and any interpolated point is less sure."]}, "run_times": {"this_property": ["Our DFT code, r²SCAN single point, 97 runs (spin-polarised): from 17 s (12 atoms, 320 k-points) to 60 s (24 atoms, 160 k-points) on 16 vCPUs (AMD EPYC), summing to 61 min.", "Our DFT code, PBEsol single point (12 atoms, 54 k-points, spin-polarised): 12 s on 4 vCPUs (AMD EPYC).", "Our DFT code, PBEsol single point (12 atoms, 576 k-points, spin-polarised): 23 s on 16 vCPUs (AMD EPYC).", "Our DFT code, PBEsol relaxation (12 atoms, 252 k-points, spin-polarised, 8 steps): 53 s on 16 vCPUs (AMD EPYC).", "Our DFT code, PBEsol single point with band energies (12 atoms, 576 k-points, bands at 364 k-points, spin-polarised): 44 s on 16 vCPUs (AMD EPYC).", "phonopy, phonon spectrum and thermal properties from given force constants (6 atoms): 2 s on 4 vCPUs (AMD EPYC).", "phonopy, phonon spectrum and thermal properties from given force constants (6 atoms): 3 s on 1 vCPU (Intel Xeon).", "phonopy, phonon density of states from given force constants (6 atoms): 1 s on 1 vCPU (Intel Xeon).", "phonopy, phonon dispersion from given force constants (6 atoms): 1 s on 1 vCPU (Intel Xeon).", "Together these used 17 vCPU-hours."]}}